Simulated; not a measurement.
{"step": "Ru(Me-amd)* → Ru* + Me-amd*", "abbreviations": {"Me-amd": "N,N'-dimethylacetamidinate, C4H9N2"}, "face": "RuAl(100)", "about": "Part of a network of reactions for the thermal atomic layer deposition of RuAl on itself. The slab was cut from the crystal at rev-vdW-DF2's lattice (a = 2.993 Å), and is 8.8 Å thick, with its lowest 57% of atoms held and Al outermost. In rev-vdW-DF2 it had the lowest surface energy of 8 endings of 5 low-index faces that aren't polar, each in its smallest cell, at chemical potentials midway between those of the film's equilibria with its two neighbouring solids. In rev-vdW-DF2's tests of this slab with Cl, CO and an adatom, a finer k-mesh than the energies' moved an energy of adsorption by up to 0.02 eV (0.9%), a wider cell (where the site was the same) by 0.02 eV (0.9%), and more held layers by 0.02 eV (1.2%), where the percentages are of those energies' mean size.", "method": "Plane-wave PAW DFT in our DFT code. rev-vdW-DF2 made the structures and vibrations, from starts that learned potentials proposed, and r²SCAN+rVV10, optB88-vdW and RPBE are single points on those structures. optB88-vdW is close kin to rev-vdW-DF2, so their agreement shows little, and RPBE has no dispersion, so it binds large fragments too weakly. A star marks what is adsorbed. Each fragment is alone in its cell on a clean face, where a film that grows is crowded and rough. Energies are electronic, with no zero-point energy unless they say so. The slab is Al48Ru36, with its lowest 48 atoms held, in a cell of 1.07 nm² by 27.5 Å, with a dipole correction. Its k-mesh is 2×2 shifted for structures and 3×3 for energies, which are extrapolated from a Gaussian smearing of 0.2 eV. Each energy had a search for lower electronic states. rev-vdW-DF2's also tested for a magnet, and the other methods have spin only where it found one. Wavenumbers are with the slab held still, so by the reduced mass the stretch of a bond to one of its atoms is too low, by up to about half where that atom is much the lighter. Reactants and products are each at their lowest found, and apart, from runs that aren't among those timed here. Atoms count as bonded within 1.22 times the sum of their covalent radii plus 0.1 Å, and hollows of different stacking aren't told apart.", "search": "The learned potential PET-MAD began 32 scans, and refined the lowest, which it also tried at 24 other places. Another learned potential climbed from 32 copies of the lowest tops. DFT tried 3 of the lowest paths, and a lower one may exist. Moves between sites and conformers are taken to be faster than the step. One calculator jumped between all these structures, which is the likely cause of any warning on its trajectory's energy.", "known_errors": ["Against 15 barriers of small molecules on Ru, Rh, Ir and NiAl, derived from measurements (three are those of functionals that match molecular beams, one of them RPBE), the mean absolute error was 0.41 eV (46% of the mean size) in rev-vdW-DF2, 0.50 (55%) in r²SCAN+rVV10, 0.35 (39%) in optB88-vdW and 0.16 (18%) in RPBE. On average rev-vdW-DF2 put the 7 from the gas 0.56 eV (77%) too low, the 5 splittings on the surface 0.29 eV (31%) too low and the 3 recombinations 0.28 eV (22%) too high. In rev-vdW-DF2, 29 differences between them of over 0.2 eV (0.87 on average) were 58% off, and 86% had the right sign. So rev-vdW-DF2 missed our pass mark (0.2 eV and 25%, with differences under 50% off and 85% right in sign). RPBE met it. Trends between faces are barely tested. No measured case had a halogen, a precursor or a large ligand, or was on Mo or a silicide.", "In all 26 whole reactions that were checked against tabulated enthalpies (of metal halides, carbonyls and RuO₄), all four methods put the way from the gaseous precursor to the film too far uphill, by a mean 1.6 to 1.9 eV a molecule (47% to 57% of the mean size). Their spread doesn't show this error, and how it's shared among the steps is unknown.", "A random 162 steps were searched again on PET-MAD alone, about three times as hard and from another seed. In rev-vdW-DF2 its top was over 0.1 eV lower (about 14% of a typical barrier) in 24, and that much higher in 11. Only 10 of the lower ones were converged saddles that lead to the products, and those were at most 0.5 eV lower.", "As a test of the program alone, VASP made r²SCAN+rVV10 single points on the same structures for 1099 steps of smaller fragments without spin. Its barriers differed from our DFT code's by a mean 0.004 eV (0.6% of their mean size), and by at most 0.03."], "outcome": "The top is a saddle that was converged on DFT's forces, with a negative curvature along its mode. DFT relaxations from its two sides gave the structures before and after it. Those could stop at 0.05 eV/Å, so either may be a shelf and no true minimum.", "top_above_the_reactants_eV": {"rev-vdW-DF2": 0.46, "r²SCAN+rVV10": 0.59, "optB88-vdW": 0.48, "RPBE": 0.59, "range": "0.13 eV, 25% of their mean size (0.13 eV without RPBE)"}, "reaction_energy_eV": {"rev-vdW-DF2": -0.82, "r²SCAN+rVV10": -0.65, "optB88-vdW": -0.91, "RPBE": -1.17, "range": "0.52 eV, 59% of their mean size (0.26 eV without RPBE)", "signs": "agree"}, "rates": {"about": "By transition-state theory, at kT/h over the highest in free energy of the top and the two sides, with no tunnelling, diffusion or count of equivalent paths. Where two fragments meet, a constant is per site, and is to be multiplied by both coverages. The adsorbate's atoms vibrate harmonically on a rigid slab, with imaginary modes and those under 50 cm⁻¹ raised to that, which understates the entropy of what is loosely bound.", "°C": [200, 300, 400], "forward": {"rev-vdW-DF2_zero_point_change_to_the_top_eV": -0.05, "rev-vdW-DF2_prefactor_over_the_top_at_300_°C_per_s": "5.0e+11", "log10_rate_constant_per_s": {"rev-vdW-DF2": [7.3, 8.1, 8.6], "r²SCAN+rVV10": [5.9, 6.9, 7.6], "optB88-vdW": [7.1, 7.9, 8.4], "RPBE": [5.9, 6.9, 7.6], "range": [1.4, 1.2, 1.0], "range_without_RPBE": [1.4, 1.2, 1.0]}}, "backward": {"rev-vdW-DF2_zero_point_change_to_the_top_eV": -0.09, "rev-vdW-DF2_prefactor_over_the_top_at_300_°C_per_s": "3.4e+11", "log10_rate_constant_per_s": {"rev-vdW-DF2": [-1.2, 1.0, 2.6], "r²SCAN+rVV10": [-0.8, 1.4, 2.9], "optB88-vdW": [-2.4, 0.1, 1.8], "RPBE": [-6.3, -3.2, -1.0], "range": [5.5, 4.6, 3.9], "range_without_RPBE": [1.6, 1.3, 1.1]}}}, "in_rev-vdW-DF2": {"apart": {"Ru(Me-amd)*": "Ru to 4 Al and 1 Ru; N to 1 Al (×2)", "Ru*": "Ru to 4 Al and 1 Ru", "Me-amd*": "N to 1 Al (×2)"}, "along_the_path": {"before": {"eV_against_the_top_on_the_structures_mesh": -0.22, "parting_Ru1–N6_Å": 2.15, "bonded": "Ru to 2 Al and 1 Ru; N to 1 Al (×2)"}, "top": {"eV_against_the_top_on_the_structures_mesh": 0.0, "parting_Ru1–N6_Å": 2.43, "bonded": "Ru to 4 Al and 1 Ru; N to 1 Al (×2)"}, "after": {"eV_against_the_top_on_the_structures_mesh": -1.32, "parting_Ru1–N6_Å": 4.6, "bonded": "Ru to 4 Al and 1 Ru; N to 1 Al (×2)"}}, "at_the_top": {"bonds_to_the_slab_Å": {"Ru1–Al(s)": [2.31, 2.32, 2.98, 3.14], "Ru1–Ru(s)": [3.0], "N6–Al(s)": [2.1], "N12–Al(s)": [1.94]}, "own_bonds_Å": {"Ru1–N6": 2.43, "C2–N6": 1.48, "Ru1–C7": 2.19, "N6–C7": 1.42, "Ru1–C8": 2.41, "C7–C8": 1.51, "Ru1–H11": 1.92, "C8–H11": 1.17, "C7–N12": 1.39, "N12–C13": 1.46}, "bader_charge_e": -2.34, "bader_charges_e": {"Ru1": -1.08, "C2": 0.31, "N6": -1.23, "C7": 0.68, "C8": -0.03, "N12": -1.31, "C13": 0.33}, "work_function_eV": {"clean": 3.36, "with_it": 3.16}, "d_band_centre_of_the_bonded_atoms_when_clean_eV": -1.24, "largest_move_of_a_slab_atom_Å": 0.31, "wavenumbers_cm-1": "40i 86 95 124 161 170 185 193 216 233 246 263 281 299 371 402 487 529 569 758 902 986 1015 1073 1078 1085 1098 1131 1218 1250 1321 1384 1398 1402 1429 1434 1440 1446 1532 2221 2814 2886 2915 2951 2955 2956 2978 3074", "structure_Å": "Ru1 0.00 0.00 1.50; C2 -2.90 -0.56 2.92; H3 -3.59 -0.05 3.61; H4 -3.46 -1.35 2.39; H5 -2.12 -1.07 3.51; N6 -2.36 0.38 1.92; C7 -1.46 1.37 2.40; C8 -0.61 1.01 3.60; H9 0.02 1.85 3.92; H10 -1.18 0.64 4.46; H11 0.13 0.13 3.41; N12 -1.68 2.69 2.04; C13 -1.06 3.72 2.86; H14 0.05 3.76 2.76; H15 -1.31 3.61 3.93; H16 -1.45 4.70 2.53; Ru(s) 0.80 -0.53 -1.35; Al(s) 0.51 1.68 0.00; Al(s) 2.69 -0.12 0.22; Al(s) -1.33 -1.10 -0.06; Al(s) 1.19 -2.53 0.09; Al(s) -3.54 0.65 0.21; Al(s) -2.02 3.14 0.18"}}, "run_times": ["a search for a fragment's poses with the learned potential PET-MAD (100 atoms): 567 s on 16 vCPUs (AMD EPYC).", "a search for a step's saddles with the learned potential PET-MAD (100 atoms): 1,629 s on 16 vCPUs (Intel Xeon).", "rev-vdW-DF2 search for a saddle and its ends in our DFT code, with the learned potential PET-MAD choosing the steps, 2 runs (100 atoms): 481 to 3,412 s each on 16 vCPUs (AMD EPYC).", "rev-vdW-DF2 relaxation of a slab in our DFT code (84 atoms): 28 s on 16 vCPUs (AMD EPYC).", "rev-vdW-DF2 single point on a slab in our DFT code, with a search for lower electronic states, 3 runs (84 to 100 atoms): 16 to 300 s each on 16 vCPUs (AMD EPYC).", "r²SCAN+rVV10 single point on a slab in our DFT code, with a search for lower electronic states, 2 runs (84 to 100 atoms): 105 to 140 s each on 16 vCPUs (AMD EPYC).", "optB88-vdW single point on a slab in our DFT code, with a search for lower electronic states, 2 runs (84 to 100 atoms): 30 to 97 s each on 16 vCPUs (AMD EPYC).", "RPBE single point on a slab in our DFT code, with a search for lower electronic states, 2 runs (84 to 100 atoms): 25 to 38 s each on 16 vCPUs (AMD EPYC).", "searches for saddles and their ends with a learned potential, and not DFT (100 atoms): 27 s on one shared H100.", "rev-vdW-DF2 force constants of an adsorbate by finite differences in our DFT code, 3 runs (100 atoms): 428 to 862 s each on 16 vCPUs (AMD EPYC, Intel Xeon)."]}